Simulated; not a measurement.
{"material": "amorphous SiO₂/largely crystalline HfO₂ with an oxide layer of 75% Sr and 25% Sn", "family": "dipole layers between amorphous silica and largely crystalline hafnia", "design": {"dopant": "Sr", "codopant": "Sn", "share": 25}, "added_cations_1e14_per_cm2": {"Sn": 1.81, "Sr": 5.44}, "method": "Learned potentials made this structure. NEP89 quenched the two films, and PET-MAD relaxed them, and then, with every mass set to 25 u, melted the middle of the stack at 5000 K, held it at 3200 K for 4.5 ps, cooled it to 1400 K in 9 ps and then to 100 K, and relaxed it. r²SCAN at 500 eV (PAW, Γ point, dipole correction) then relaxed it for up to 12 steps, towards 0.12 eV/Å. Atoms tagged 0 stayed where the potentials put them, and those tagged 2 moved as one body. The undoped stacks' and crystalline oxides' values were calculated beforehand in the DFT code, with the same PAW files. A threshold shift is the vacuum step of a blank, which is the same stack with a layer of HfO₂, less this stack's.", "check_against_measurements": "This method missed its check: for six elements, differences between mean shifts were 0.32 V off, where 0.25 was allowed and predicting no change gives 0.44. That supports a large change's direction, and not its size. The other quantities are unchecked. No measured shift was compared for Sn. Measured with Sr alone, in other stacks: the most negative of five caps of unknown dose (Kirsch et al., Applied Physics Letters, 2008), whose shifts were 0.25 to 0.6 V in size (Sivasubramani et al., VLSI Symposium 2007).", "limits": "There is no silicon channel, gate metal or fixed charge, and the layer was put at the interface by hand. The potentials have no explicit long-range electrostatics. PET-MAD's energies favour large dipoles more than r²SCAN's do, so it probably exaggerates differences between layers. The slab's free faces can set its gap. The melt's height is fixed by an assumed volume for each oxide, which the added thickness mostly repeats.", "note": "This is one small glass. Its step scatters from glass to glass by 0.6 to 1.2 V, depending on the layer, so only the mean of many is a prediction. A state's shares are as the DFT code divides it among the atoms, and another division would give other shares.", "zero_of_the_shifts": "The blank only adds HfO₂ to HfO₂, which should shift nothing, yet its vacuum step lies 0.26 ± 0.05 V from that of the stack with no layer, for an unknown cause. So the zero of these shifts is unsure by about that much, and those from the blank were mostly more negative than the measured ones.", "threshold_shift_of_all_cells_V": {"mean": -0.89, "standard_error": 0.088, "cells": 121, "mean_from_the_stack_with_no_layer": -0.623}, "r2SCAN": {"vacuum_step_hafnia_less_silica_eV": -1.671, "slab_gap_eV": 2.838, "highest_filled_state_shares": {"O": 0.94, "Si": 0.04, "Hf": 0.0, "Sr": 0.02, "Sn": 0.0}, "lowest_empty_state_shares": {"O": 0.62, "Si": 0.03, "Hf": 0.06, "Sr": 0.09, "Sn": 0.21}, "threshold_shift_V": 0.052, "largest_force_left_eV_per_angstrom": 0.062, "dopants": {"Sn": {"effective_coordination_number": 4.34, "oxygen_bond_angstrom": 1.995, "share_of_its_oxygens_on_Si": 0.25, "share_of_its_oxygens_on_Hf": 0.5}, "Sr": {"effective_coordination_number": 4.56, "oxygen_bond_angstrom": 2.479, "share_of_its_oxygens_on_Si": 0.68, "share_of_its_oxygens_on_Hf": 0.4}}, "Si_O_Si_bridges": 40, "oxygens_on_one_Si": 16, "O_O_bonds": 0}, "structure_from_the_learned_potentials": {"cell_angstrom": [10.5, 10.5, 29.0], "elements": "O O O O O O Si Si O Si Si O Si Si O O O Si O O O O O Si O Si O O O O O O Si O O Si Si Si O Si O O O O Si O O O Si O O Si Si Si O Si O O O Si O Si O O O Si O O O Si O O O Hf O Hf O O Hf O O O O O Hf Hf O O O O O O Hf O Hf O O O O Hf O O O O O O Hf Hf Hf Hf O O Hf O O O Hf Hf O O O Hf O O O Hf Hf Hf O Hf O O O Hf Hf O O Hf O O O O O Hf O O O Sr Sr Sr Sr Sn O O O Sr Sn Sr O O O O", "tags": "010010110101110000001111100001100101110110010101000011100010001111111111211221122212122212112112111122211112121122222122212122222121121112112111111111111111111111", "positions_angstrom": [[6.141, 8.973, 7.316], [3.046, 5.101, 20.133], [9.391, 1.949, 9.076], [10.166, 5.298, 6.27], [0.841, 7.753, 9.886], [6.963, 2.756, 8.429], [8.323, 3.219, 9.135], [2.67, 7.659, 12.632], [1.742, 6.793, 5.498], [4.437, 8.811, 10.527], [8.683, 5.002, 6.876], [8.986, 0.433, 11.138], [9.52, 1.917, 10.701], [3.337, 7.984, 15.445], [5.403, 3.307, 6.471], [3.148, 7.397, 7.675], [1.824, 9.548, 7.999], [3.17, 6.574, 6.27], [3.683, 3.306, 8.449], [4.172, 9.455, 9.065], [2.784, 8.539, 13.975], [6.726, 1.312, 12.435], [9.526, 6.293, 11.143], [3.354, 2.351, 13.599], [5.106, 7.384, 10.2], [0.199, 6.823, 6.02], [8.494, 9.266, 6.592], [4.538, 7.1, 5.542], [6.724, 8.22, 5.021], [5.346, 9.762, 11.508], [1.879, 3.092, 18.541], [7.877, 6.436, 6.655], [0.592, 8.653, 8.586], [1.722, 2.051, 13.752], [10.077, 9.801, 9.07], [8.692, 9.868, 9.871], [0.641, 6.506, 10.928], [5.375, 0.417, 12.662], [7.638, 0.006, 8.83], [8.067, 7.007, 11.131], [8.4, 3.163, 10.809], [3.407, 5.007, 6.522], [8.854, 4.558, 8.45], [3.712, 6.414, 12.754], [5.357, 8.448, 5.959], [0.4, 2.304, 11.459], [4.016, 9.436, 6.301], [4.884, 4.868, 10.966], [8.147, 7.855, 5.81], [7.968, 3.675, 6.191], [6.979, 1.038, 6.483], [7.304, 10.127, 7.304], [4.499, 5.027, 12.566], [5.596, 5.887, 9.863], [8.792, 9.386, 14.024], [4.506, 4.257, 7.437], [0.11, 7.644, 7.422], [5.345, 5.358, 8.351], [8.163, 8.486, 10.459], [3.329, 9.028, 7.75], [9.567, 7.525, 5.042], [6.842, 2.643, 6.819], [5.518, 10.451, 14.222], [9.502, 2.11, 13.6], [4.574, 0.77, 17.92], [0.385, 2.793, 13.087], [4.015, 1.334, 12.514], [8.627, 8.065, 18.187], [7.189, 5.956, 10.186], [3.156, 3.663, 19.413], [1.387, 5.213, 10.479], [1.172, 7.106, 12.394], [10.226, 3.534, 23.977], [6.981, 9.277, 18.494], [8.659, 0.109, 18.396], [10.224, 10.225, 22.452], [4.975, 9.106, 22.165], [8.463, 5.231, 18.349], [5.131, 6.838, 19.762], [4.974, 6.384, 21.965], [4.975, 3.855, 22.155], [6.722, 3.535, 23.975], [3.183, 2.461, 20.52], [8.474, 9.11, 22.159], [4.937, 1.427, 19.824], [6.724, 4.973, 22.445], [10.227, 6.341, 23.917], [10.222, 1.091, 23.929], [4.876, 7.525, 15.412], [1.474, 9.105, 22.16], [10.288, 0.007, 20.377], [5.478, 5.742, 18.14], [1.474, 7.632, 23.549], [3.239, 10.48, 20.199], [1.404, 6.633, 19.708], [8.475, 3.86, 22.163], [3.949, 2.194, 15.099], [3.219, 7.624, 19.85], [1.388, 8.207, 18.308], [5.653, 1.029, 16.054], [4.982, 1.134, 21.968], [8.474, 6.387, 21.963], [3.221, 8.781, 23.979], [6.666, 2.544, 19.994], [3.108, 9.302, 16.425], [1.322, 0.239, 18.274], [6.636, 4.1, 18.626], [1.474, 2.386, 23.554], [8.522, 6.606, 19.833], [4.974, 7.634, 23.552], [10.219, 7.781, 20.173], [8.401, 2.813, 18.202], [10.227, 4.971, 22.446], [3.225, 6.338, 23.921], [1.479, 6.382, 21.963], [10.223, 8.782, 23.976], [3.224, 10.219, 22.451], [10.238, 9.253, 18.777], [6.724, 6.341, 23.92], [6.725, 8.783, 23.978], [8.476, 1.139, 21.968], [1.44, 1.375, 19.933], [1.476, 3.853, 22.159], [7.536, 1.561, 15.248], [3.226, 3.532, 23.976], [3.225, 4.971, 22.446], [8.474, 7.637, 23.547], [4.976, 2.387, 23.55], [3.227, 1.09, 23.92], [8.439, 1.467, 19.826], [1.47, 1.132, 21.971], [5.068, 8.519, 18.497], [6.286, 3.112, 16.75], [6.725, 10.225, 22.453], [10.224, 4.045, 18.543], [10.359, 3.275, 16.55], [6.729, 5.275, 20.351], [8.475, 2.387, 23.554], [6.639, 0.055, 20.128], [10.242, 2.507, 19.943], [6.729, 1.092, 23.928], [4.588, 3.356, 18.753], [8.343, 4.924, 15.253], [3.178, 9.26, 18.459], [7.476, 6.956, 12.595], [6.888, 7.81, 20.051], [2.52, 6.622, 15.79], [7.014, 7.993, 14.716], [2.599, 3.326, 10.335], [4.652, 5.18, 15.875], [0.375, 5.696, 15.391], [8.332, 3.18, 16.121], [3.391, 3.804, 12.862], [6.577, 9.914, 16.653], [5.656, 4.79, 13.612], [7.991, 4.565, 12.9], [8.204, 0.601, 13.573], [1.812, 1.569, 16.35], [3.077, 8.578, 11.359], [0.907, 5.584, 18.072], [0.28, 4.321, 13.385], [10.232, 5.216, 20.331]]}, "structure_after_r2SCAN": {"cell_angstrom": [10.5, 10.5, 29.0], "elements": "O O O O O O Si Si O Si Si O Si Si O O O Si O O O O O Si O Si O O O O O O Si O O Si Si Si O Si O O O O Si O O O Si O O Si Si Si O Si O O O Si O Si O O O Si O O O Si O O O Hf O Hf O O Hf O O O O O Hf Hf O O O O O O Hf O Hf O O O O Hf O O O O O O Hf Hf Hf Hf O O Hf O O O Hf Hf O O O Hf O O O Hf Hf Hf O Hf O O O Hf Hf O O Hf O O O O O Hf O O O Sr Sr Sr Sr Sn O O O Sr Sn Sr O O O O", "tags": "010010110101110000001111100001100101110110010101000011100010001111111111211221122212122212112112111122211112121122222122212122222121121112112111111111111111111111", "positions_angstrom": [[6.141, 8.973, 7.316], [2.711, 4.759, 20.091], [9.391, 1.949, 9.076], [10.166, 5.298, 6.27], [0.844, 7.73, 9.862], [6.963, 2.756, 8.429], [8.321, 3.218, 9.132], [2.6, 7.557, 12.585], [1.742, 6.793, 5.498], [4.395, 8.751, 10.509], [8.683, 5.002, 6.876], [8.929, 0.392, 11.134], [9.456, 1.881, 10.7], [3.171, 7.783, 15.407], [5.403, 3.307, 6.471], [3.148, 7.397, 7.675], [1.824, 9.548, 7.999], [3.17, 6.574, 6.27], [3.683, 3.306, 8.449], [4.172, 9.455, 9.065], [2.686, 8.404, 13.946], [6.609, 1.247, 12.442], [9.496, 6.235, 11.044], [3.22, 2.22, 13.564], [5.058, 7.326, 10.194], [0.199, 6.823, 6.02], [8.494, 9.266, 6.592], [4.538, 7.1, 5.542], [6.724, 8.22, 5.021], [5.318, 9.687, 11.478], [1.576, 2.746, 18.496], [7.877, 6.436, 6.655], [0.592, 8.653, 8.586], [1.588, 1.959, 13.727], [10.077, 9.801, 9.07], [8.678, 9.83, 9.856], [0.609, 6.445, 10.852], [5.273, 0.329, 12.634], [7.638, 0.006, 8.83], [8.053, 6.961, 11.092], [8.343, 3.13, 10.804], [3.407, 5.007, 6.522], [8.854, 4.558, 8.45], [3.63, 6.304, 12.707], [5.357, 8.448, 5.959], [0.334, 2.271, 11.454], [4.016, 9.436, 6.301], [4.826, 4.788, 10.937], [8.147, 7.855, 5.81], [7.968, 3.675, 6.191], [6.979, 1.038, 6.483], [7.304, 10.127, 7.304], [4.414, 4.916, 12.528], [5.555, 5.831, 9.876], [8.734, 9.334, 14.062], [4.506, 4.257, 7.437], [0.11, 7.644, 7.422], [5.345, 5.358, 8.351], [8.138, 8.438, 10.405], [3.329, 9.028, 7.75], [9.567, 7.525, 5.042], [6.842, 2.643, 6.819], [5.376, 10.294, 14.168], [9.365, 2.039, 13.535], [4.364, 0.517, 17.861], [0.265, 2.732, 13.078], [3.89, 1.208, 12.477], [8.302, 7.738, 18.122], [7.142, 5.896, 10.204], [2.848, 3.328, 19.367], [1.356, 5.154, 10.394], [1.108, 7.025, 12.321], [9.904, 3.192, 23.918], [6.656, 8.968, 18.434], [8.344, -0.22, 18.371], [9.902, 9.883, 22.393], [4.652, 8.764, 22.106], [8.164, 4.905, 18.298], [4.826, 6.525, 19.719], [4.652, 6.042, 21.906], [4.653, 3.513, 22.096], [6.4, 3.193, 23.916], [2.872, 2.134, 20.48], [8.152, 8.768, 22.1], [4.64, 1.114, 19.774], [6.402, 4.631, 22.387], [9.905, 5.999, 23.858], [9.9, 0.749, 23.87], [4.716, 7.348, 15.406], [1.151, 8.763, 22.101], [9.993, -0.331, 20.317], [5.175, 5.436, 18.108], [1.151, 7.29, 23.49], [2.926, 10.155, 20.128], [1.088, 6.306, 19.663], [8.153, 3.518, 22.104], [3.784, 2.001, 15.067], [2.9, 7.291, 19.805], [1.067, 7.864, 18.241], [5.465, 0.827, 16.016], [4.66, 0.792, 21.909], [8.152, 6.045, 21.904], [2.899, 8.439, 23.92], [6.368, 2.225, 19.945], [2.847, 9.061, 16.408], [1.015, -0.09, 18.206], [6.335, 3.783, 18.588], [1.152, 2.044, 23.495], [8.203, 6.29, 19.772], [4.652, 7.292, 23.493], [9.896, 7.46, 20.111], [8.12, 2.488, 18.162], [9.904, 4.629, 22.387], [2.903, 5.996, 23.862], [1.157, 6.04, 21.904], [9.9, 8.44, 23.917], [2.902, 9.877, 22.392], [9.918, 8.924, 18.714], [6.402, 5.999, 23.861], [6.403, 8.441, 23.919], [8.153, 0.798, 21.909], [1.135, 1.037, 19.875], [1.154, 3.511, 22.1], [7.388, 1.334, 15.24], [2.904, 3.19, 23.917], [2.903, 4.629, 22.387], [8.151, 7.295, 23.489], [4.654, 2.045, 23.491], [2.905, 0.748, 23.861], [8.135, 1.142, 19.78], [1.148, 0.791, 21.912], [4.749, 8.208, 18.457], [6.046, 2.898, 16.676], [6.402, 9.883, 22.394], [9.937, 3.701, 18.52], [10.112, 2.977, 16.524], [6.414, 4.962, 20.298], [8.153, 2.045, 23.496], [6.323, -0.266, 20.079], [9.94, 2.176, 19.914], [6.407, 0.75, 23.869], [4.292, 3.05, 18.726], [8.171, 4.72, 15.249], [2.848, 8.918, 18.426], [7.485, 6.929, 12.568], [6.581, 7.501, 20.002], [2.358, 6.413, 15.713], [6.808, 7.972, 14.627], [2.515, 3.22, 10.27], [4.492, 4.995, 15.798], [0.182, 5.493, 15.502], [8.106, 2.982, 16.093], [3.314, 3.684, 12.844], [6.339, 9.672, 16.599], [5.58, 4.7, 13.568], [7.92, 4.532, 12.882], [8.11, 0.505, 13.519], [1.575, 1.223, 16.268], [3.042, 8.514, 11.347], [0.636, 5.241, 18.034], [0.16, 4.254, 13.4], [9.918, 4.892, 20.272]]}, "run_times": ["melt and quench of 2 cells with the learned potential PET-MAD, 64 runs (162 atoms): 2,131 to 4,715 s each on 4 vCPUs (AMD EPYC, Intel Xeon).", "r²SCAN relaxation, 127 runs (162 atoms): 116 to 2,075 s each on 16 vCPUs (AMD EPYC, Intel Xeon).", "HSE06 single point, 3 runs (162 atoms): 518 to 958 s each on 16 vCPUs (AMD EPYC)."]}